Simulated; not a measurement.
{"guest": "Pt", "face": "CsCl-type RuSi(110)", "about": "Pt in place of Ru, from the face inwards. That bears on whether it gathers at the face of a growing film of RuSi, or is buried in it. The face was cut from the crystal with a = 2.93 Å, with Ru and Si outermost.", "method": "Plane-wave PAW DFT in VASP 6.6.1, with its usual datasets at 450 eV. rev-vdW-DF2 made the structures, from the proposals of the learned potential PET-MAD. RPBE, BEEF-vdW and r²SCAN+rVV10 are single points on those, with all lengths scaled to each one's own lattice. The face is an ideal one, in a small cell with no other defect, and energies are electronic unless they say otherwise. The slab is Ru36Si36, 10.4 Å thick with its lowest 24 atoms held, in a cell of 0.73 nm² by 23.9 Å. Its k-mesh is 3×3 for structures and 4×4 shifted for energies, which are extrapolated from a Gaussian smearing of 0.2 eV, and have a dipole correction. The slab's runs have no spin, and each state was tested for a magnet from one start in rev-vdW-DF2. Against rev-vdW-DF2's, lengths are +0.6% in RPBE, +0.3% in BEEF-vdW, -0.6% in r²SCAN+rVV10. The guest is counted from solid Pt, and the atom that it replaces from solid Ru, which needn't be in equilibrium with this compound.", "search": "One Ru atom was replaced in each of 3 of its planes. At each site, PET-MAD relaxed 32 starts up to 1.5 Å off the site, and DFT the lowest one or two that stayed within 2.4 Å of it and left the other atoms on theirs. Any structure in which whole planes of the film had slid was set aside, even if lower, since these values are for the unfaulted film. The guest may be lower between the atoms, on top of the face, or where a neighbour has filled the site, none of which is sought here, and nor is any barrier.", "known_errors": ["Our check against measurements, mostly quoted ones, had only lone atoms in pure metals, with no halogen and only two on a lattice site. It added the interstitials' zero-point energies. For the deepest H's energy against the enthalpy of solution in the bulk, in 14 cases (H), rev-vdW-DF2 was off by a mean 0.11 eV (24% of their mean size), and by 21% in the changes between them, which met our mark. The first figure is 42% in RPBE, 52% in BEEF-vdW and 23% in r²SCAN+rVV10. For the face's state against the deepest, beside the enthalpy of segregation, in 15 cases (C, S, Si and H), rev-vdW-DF2 was off by a mean 0.29 eV (23% of their mean size), and by 56% in the changes between them, which missed our mark. The first figure is 25% in RPBE, 25% in BEEF-vdW and 30% in r²SCAN+rVV10. Those on a lattice site were off by 0.70 eV (50%) and 0.75 eV (79%), against measurements that we had marked beforehand as weak.", "In random samples, the differences between a case's states and tops moved by a mean 0.01 eV (1% of their mean size) and at most 0.10 eV, in 174 cases, with two more k-points each way in rev-vdW-DF2. Lone atoms' formation energies then moved by a mean 0.01 eV (1% of their mean size) and at most 0.14 eV, in 171 cases. The Bader charges' grid wasn't tested.", "Our DFT code, a second code with its own datasets, differed on the energies between states and tops by a mean 0.02 eV (1% of their mean size) and at most 0.14 eV, in 122 cases, and in r²SCAN+rVV10 by a mean 0.02 eV (1% of their mean size) and at most 0.15 eV, in 122 cases. It didn't repeat the formation energies.", "On lattice sites, a larger slab moved those differences in rev-vdW-DF2 by a mean 0.11 eV (13% of their mean size) and at most 0.53 eV, in 18 cases, and the formation energies by a mean 0.09 eV (5% of their mean size) and at most 0.59 eV, in 20 cases.", "Between the atoms, a larger slab moved those differences in rev-vdW-DF2 by a mean 0.08 eV (4% of their mean size) and at most 0.37 eV, in 9 cases, and the formation energies by a mean 0.05 eV (4% of their mean size) and at most 0.20 eV, in 9 cases.", "With three times the starts, on the same potential, 1 of 119 states and 1 of 15 tops were new or over 0.05 eV lower."], "sites": [{"site_under_the_outermost_atoms_Å": 0.2, "the_guest_lies": "in the site", "formation_energy_eV": {"rev-vdW-DF2": -0.31, "RPBE": -0.28, "BEEF-vdW": -0.18, "r²SCAN+rVV10": -0.21, "range": "0.13 eV, 53% of their mean size", "signs": "agree"}, "energy_over_that_at_4.2_Å_eV": {"rev-vdW-DF2": -0.96, "RPBE": -0.96, "BEEF-vdW": -0.98, "r²SCAN+rVV10": -1.12, "range": "0.16 eV, 16% of their mean size", "signs": "agree"}, "in_rev-vdW-DF2": {"move_off_the_site_Å": 0.08, "height_over_the_clean_face's_outermost_atoms_Å": -0.09, "nearest_neighbours_Å": {"Si": [2.55, 2.56, 2.58, 2.58, 2.6, 2.6], "Ru": [2.9, 2.9, 2.92, 2.92]}, "bader_charge_e": -0.96, "largest_move_of_a_film_atom_Å": 0.07, "it_and_its_neighbours_Å": "Pt 0.00 0.00 -0.09; Si -0.50 1.42 -2.16; Si 0.51 -1.42 -2.16; Si -1.47 -2.11 0.03; Si 1.48 2.11 0.03; Si -2.50 0.72 0.03; Si 2.50 -0.72 0.03; Ru -0.97 2.73 -0.16; Ru 0.97 -2.73 -0.16; Ru -1.92 -0.68 -2.19; Ru 1.92 0.68 -2.19"}}, {"site_under_the_outermost_atoms_Å": 2.2, "the_guest_lies": "in the site", "formation_energy_eV": {"rev-vdW-DF2": 0.29, "RPBE": 0.37, "BEEF-vdW": 0.47, "r²SCAN+rVV10": 0.52, "range": "0.23 eV, 56% of their mean size", "signs": "agree"}, "energy_over_that_at_4.2_Å_eV": {"rev-vdW-DF2": -0.35, "RPBE": -0.31, "BEEF-vdW": -0.33, "r²SCAN+rVV10": -0.39, "range": "0.08 eV, 23% of their mean size", "signs": "agree"}, "in_rev-vdW-DF2": {"move_off_the_site_Å": 0.0, "height_over_the_clean_face's_outermost_atoms_Å": -2.21, "nearest_neighbours_Å": {"Si": [2.56, 2.56, 2.59, 2.59, 2.61, 2.61, 2.84, 2.84], "Ru": [2.85, 2.85, 2.87, 2.87, 2.91, 2.91]}, "bader_charge_e": -1.0, "largest_move_of_a_film_atom_Å": 0.19, "it_and_its_neighbours_Å": "Pt 0.00 0.00 -2.21; Si 0.51 -1.42 -4.27; Si -0.51 1.42 -4.27; Si -1.48 -2.12 -2.08; Si 1.48 2.12 -2.08; Si 2.50 -0.71 -2.09; Si -2.51 0.71 -2.09; Si 0.52 -1.49 0.16; Si -0.52 1.49 0.16; Ru 1.89 0.67 -0.18; Ru -1.90 -0.67 -0.18; Ru -1.93 -0.68 -4.22; Ru 1.93 0.68 -4.22; Ru -0.97 2.74 -2.20; Ru 0.97 -2.74 -2.20"}}, {"site_under_the_outermost_atoms_Å": 4.2, "the_guest_lies": "in the site", "formation_energy_eV": {"rev-vdW-DF2": 0.64, "RPBE": 0.69, "BEEF-vdW": 0.8, "r²SCAN+rVV10": 0.91, "range": "0.27 eV, 36% of their mean size", "signs": "agree"}, "in_rev-vdW-DF2": {"move_off_the_site_Å": 0.01, "height_over_the_clean_face's_outermost_atoms_Å": -4.26, "nearest_neighbours_Å": {"Si": [2.59, 2.59, 2.6, 2.6, 2.61, 2.61, 2.71, 2.71], "Ru": [2.86, 2.86, 2.89, 2.89, 2.91, 2.91]}, "bader_charge_e": -1.0, "largest_move_of_a_film_atom_Å": 0.11, "it_and_its_neighbours_Å": "Pt 0.00 0.00 -4.26; Si -0.50 1.42 -6.36; Si 0.50 -1.42 -6.36; Si 1.49 2.13 -4.20; Si -1.49 -2.13 -4.20; Si -2.51 0.71 -4.20; Si 2.51 -0.71 -4.20; Si -0.51 1.42 -2.01; Si 0.51 -1.42 -2.01; Ru -1.91 -0.67 -2.23; Ru 1.91 0.67 -2.23; Ru 1.93 0.68 -6.29; Ru -1.93 -0.68 -6.29; Ru 0.98 -2.74 -4.24; Ru -0.98 2.74 -4.24"}}], "run_times": ["rev-vdW-DF2 single points on a crystal at several volumes in VASP, 3 runs (1 to 2 atoms): 353 to 370 s each on 16 vCPUs (AMD EPYC, Intel Xeon).", "RPBE single points on a crystal at several volumes in VASP, 3 runs (1 to 2 atoms): 21 to 45 s each on 16 vCPUs (AMD EPYC).", "BEEF-vdW single points on a crystal at several volumes in VASP, 3 runs (1 to 2 atoms): 384 to 467 s each on 16 vCPUs (AMD EPYC).", "r²SCAN+rVV10 single points on a crystal at several volumes in VASP, 3 runs (1 to 2 atoms): 89 to 132 s each on 16 vCPUs (AMD EPYC).", "a search with the learned potential PET-MAD, 4 runs (72 atoms): 49 to 64 s each on 16 vCPUs (AMD EPYC, Intel Xeon).", "rev-vdW-DF2 relaxation of a slab in VASP, with the learned potential PET-MAD choosing the steps, 5 runs (72 atoms): 981 to 1,475 s each on 16 vCPUs (AMD EPYC, Intel Xeon).", "rev-vdW-DF2 single point on a slab in VASP, with Bader's charges by critic2, 4 runs (72 atoms): 593 to 899 s each on 16 vCPUs (AMD EPYC, Intel Xeon).", "RPBE, BEEF-vdW and r²SCAN+rVV10 single points on a slab in VASP, 4 runs (72 atoms): 2,927 to 5,118 s each on 16 vCPUs (AMD EPYC, Intel Xeon).", "rev-vdW-DF2 test for spin in VASP, 4 runs (72 atoms): 1,222 to 4,299 s each on 16 vCPUs (AMD EPYC)."]}